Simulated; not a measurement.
{"formula": "Sc2WO6", "space_group": "P321", "property": "electric field gradients and quadrupole couplings", "method": {"name": "r²SCAN", "program": "dft", "known_error": "In our tests on 74 crystals, 83 quadrupole couplings of various elements lay typically 10% from the measured ones, and within 25% four times in five, though small ones can be far off."}, "notes": ["The gradients are for atoms at rest. Vzz is the tensor's principal value of largest size. A coupling is the size of eQVzz/h, for the isotope's tabulated quadrupole moment Q (Stone, IAEA, INDC(NDS)-0833, 2021). A site's number counts its element's sites in the structure's order.", "Spin–orbit coupling is left out, which can move the gradients at and beside W. In our tests it moved some heavy elements' by next to nothing, and Bi's in Bi₂Se₃ by over half.", "We haven't compared a gradient at W1 and W2 with measurement, so the known error doesn't cover it.", "The remaining notes are on the crystal's structure and ground state.", "In a wide-gap oxide of Ti, V, Nb, Ta, Mo or W, the gap in r²SCAN is typically 0 to 15% below the measured edge of absorption, by our tests."], "caution": "Some of these results are doubtful; see the notes after them.", "values": {"sites": {"Sc1": {"Vzz_1e21_V_per_m2": -1.14, "asymmetry": 0.72, "Vzz_axis": "at 47° to its shortest bond (to O)", "isotope": "45Sc", "quadrupole_coupling_size_MHz": 6.04, "highest_NQR_line_MHz": 1.22}, "Sc2": {"Vzz_1e21_V_per_m2": -1.27, "asymmetry": 0.49, "Vzz_axis": "at 42° to its shortest bond (to O)", "isotope": "45Sc", "quadrupole_coupling_size_MHz": 6.77, "highest_NQR_line_MHz": 1.41}, "W1": {"Vzz_1e21_V_per_m2": 7.11, "asymmetry": 0.0}, "W2": {"Vzz_1e21_V_per_m2": 4.57, "asymmetry": 0.0}, "O1": {"Vzz_1e21_V_per_m2": 1.23, "asymmetry": 0.45, "isotope": "17O", "quadrupole_coupling_size_MHz": 0.759, "highest_NQR_line_MHz": 0.22}, "O2": {"Vzz_1e21_V_per_m2": -1.68, "asymmetry": 0.85, "isotope": "17O", "quadrupole_coupling_size_MHz": 1.04, "highest_NQR_line_MHz": 0.282}, "O3": {"Vzz_1e21_V_per_m2": 1.72, "asymmetry": 0.7, "isotope": "17O", "quadrupole_coupling_size_MHz": 1.06, "highest_NQR_line_MHz": 0.295}}}, "structure": {"cell": {"a": 8.737, "c": 4.773}, "sites": [["Sc", "3e", 0.3665, 0, 0], ["Sc", "3f", 0.7027, 0, 0.5], ["W", "1a", 0, 0, 0], ["W", "2d", "1/3", "2/3", 0.4995], ["O", "6g", 0.0891, 0.2094, 0.2226], ["O", "6g", 0.1245, 0.5805, 0.2746], ["O", "6g", 0.2229, 0.4568, 0.7248]], "relaxed_in": "r²SCAN", "starting_structure": "a guess, made by putting other elements into another crystal's structure, and relaxing or resizing it with learned potentials"}, "ground_state": {"method": "r²SCAN", "program": "dft", "energy_above_hull_meV_per_atom": 0, "magnetic_order": "none"}, "notes_on_the_results": {"notes": ["Where the asymmetry is near 1, Vzz's sign and axis say little."]}, "run_times": {"this_property": ["r²SCAN single point with electric field gradients (27 atoms, 180 k-points): 12 s on 16 vCPUs (AMD EPYC)."]}}